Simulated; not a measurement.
{"formula": "Ca3Ag3Ga8", "space_group": "Immm", "property": "optical response and colour of a metal", "method": {"name": "r²SCAN", "program": "dft", "known_error": "In our tests on 21 metals, its reflectance near 633 nm missed the measured one by 4 percentage points in the median, but by 19 to 28 in copper, TiN and AuAl₂, and in an earlier test by 38 in VN."}, "notes": ["The spectrum is that of independent particles, without local fields or spin–orbit coupling. The free electrons' damping isn't calculated, but taken as 0.1 eV. The transitions between bands are smeared by 0.1 eV, and their lifetimes, which would smooth peaks and dips, are left out.", "A reflectance is a flat surface's at normal incidence, and the colour is that of its mirror reflection in daylight. They and ε are means over polarisations. The film is free-standing and has that mean ε, and the sunlight is AM1.5G. The sphere is far smaller than the wavelength, and a value for a range is a mean over photon energy.", "r²SCAN puts the filled d bands of Ag too high, so any transitions from them begin too low, in a true metal by some tenths of an eV.", "The lowest plasmon is taken as the first energy at which ε₁ rises through zero with an ε₂ under 2, or under 5 if that zero is sharp. The strongest peak of energy loss can lie far higher. Over 8 eV ε₁ often grazes zero, so the plasmon can be many eV wide, and another zero could have counted. Its energy hasn't been tested against measurement."], "structure": {"cell": {"a": 4.29, "b": 9.872, "c": 12.791}, "sites": [["Ca", "2a", 0, 0, 0], ["Ca", "4i", 0, 0, 0.3043], ["Ag", "2d", 0.5, 0, 0.5], ["Ag", "4h", 0, 0.2004, 0.5], ["Ga", "8l", 0, 0.2771, 0.1407], ["Ga", "8l", 0, 0.37, 0.3371]], "relaxed_in": "r²SCAN", "starting_structure": "a calculated one, made by putting other elements into a structure from the Materials Project or the Crystallography Open Database and relaxing it with the learned potential PET-OMat"}, "values": {"unscreened_plasma_energy_of_free_electrons_eV": 4.21, "least_unscreened_plasma_energy_over_polarisations_eV": 3.79, "polarisation_of_plasmon_and_onset": "along a", "lowest_plasmon_eV": 12.86, "interband_onset_eV": null, "reflectance_percent": {"450 nm": 60, "550 nm": 60, "633 nm": 62, "650 nm": 62}, "permittivity_at_633_nm": {"ε1": -3.1, "ε2": 31}, "interband_ε2": {"0.5 eV": 32, "0.75 eV": 27, "1 eV": 34, "1.25 eV": 26, "1.5 eV": 29, "2 eV": 29, "3 eV": 18, "5 eV": 4.7}, "plasmonic_quality_−ε1/ε2_at_633_nm": 0.1, "colour_CIELAB": {"L*": 82, "a*": 0, "b*": 0, "C*": 1}, "sunlight_absorbed_by_an_opaque_piece_percent": 39, "daylight_through_a_10_nm_film_percent": 16, "width_of_hyperbolic_range_eV": 0.0, "absorption_of_a_small_sphere_in_water_um2_per_um3": {"400 to 700 nm": 12, "700 to 1350 nm": 4.1}, "mean_interband_ε2_from_800_to_2500_nm": 29}, "ground_state": {"method": "r²SCAN", "program": "dft", "energy_above_hull_meV_per_atom": 0, "magnetic_order": "none"}, "notes_on_the_results": {"notes": ["The free electrons' plasma energy is 4.21 eV (4.7 along a, 3.8 along b and 4.1 along c). The plasmon is given for light polarised along a, where the crystal conducts best. That polarisation's ε₁ first rises through zero at 0.95 eV, but with an ε₂ of 24 that is too damped to count as a plasmon. The lowest zero that is sharp, or has little loss, is the plasmon at 12.86 eV.", "Up to 8 eV, the mean ε₂ of the transitions between bands has local peaks of 34 at 1.0 eV and 34 at 1.8 eV. For light polarised along a, the ε₂ of the transitions between bands is already over 1 at 0.3 eV, the lowest energy that is looked at, so no onset is given. A clear window, in which it stays under 1 just above the plasmon, is looked for only where the plasmon lies under 5 eV.", "At 633 nm, by axis, ε is 0.88 + 33i along a, −2.9 + 30i along b and −7.1 + 30i along c. Depending on the polarisation, it reflects 61% along a, 62% along b and 64% along c, a contrast of 4 points by the unrounded values.", "The absorption of a small sphere of it in water has no strong, clear peak between 0.5 and 5 eV, but rises to 112 μm² per μm³ by 5 eV. The sphere's plasmon needs ε₁ near −3.5 and a small ε₂.", "From 1.59 eV to 2.15 eV, ε₁ is negative for one polarisation and positive for another, and that is the widest of several such stretches. But to count as hyperbolic it has to be larger in size than ε₂ in both, and no such range is 0.05 eV wide. Within that stretch it comes nearest at 1.86 eV, where ε is 5.4 + 37i along a, 1.1 + 33i along b and −4.7 + 33i along c."]}, "run_times": {"this_property": ["r²SCAN single point with independent-particle optics (14 atoms, 288 k-points, 144-point k-mesh for the optics, 191 bands, k·p interpolation between the k-points): 49 s on 16 vCPUs (AMD EPYC)."]}}